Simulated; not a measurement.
{"formula": "CrRh2Zn", "space_group": "Fm-3m", "property": "altermagnetism and spin splitting", "method": {"name": "r²SCAN", "program": "dft", "known_error": "Its classing of a given order agreed with a second analysis for all 137 antiferromagnets in our tests, so it is as sure as the calculated order and structure."}, "notes": ["The remaining notes are on the crystal's structure and ground state.", "r²SCAN can give a metal moments that are too large, or that the real one lacks, and can choose the wrong order."], "structure": {"cell": {"a": 5.983}, "sites": [["Cr", "4a", 0, 0, 0], ["Rh", "8c", 0.25, 0.25, 0.25], ["Zn", "4b", 0.5, 0.5, 0.5]], "relaxed_in": "r²SCAN", "starting_structure": "a calculated one from the Alexandria database"}, "values": {"is_altermagnet": false, "largest_spin_moment_within_a_sphere_μB": 2.62}, "ground_state": {"method": "r²SCAN", "program": "dft", "energy_above_hull_meV_per_atom": 0, "magnetic_order": "antiferromagnetic"}, "notes_on_the_results": {"notes": ["In the calculated order, spins are opposed in 2/3 of the Cr–Cr pairs at 4.23 Å and in 1/3 at 5.98 Å. The real crystal's pattern can be another.", "It isn't an altermagnet, since a translation takes one spin's atoms to the other's, which makes the two spins' bands the same at every k-point. None of the orders that were searched is one."]}}